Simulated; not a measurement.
{"formula": "AlSe", "space_group": "P6_3/mmc", "property": "dielectric response", "method": {"name": "r²SCAN perturbation theory for the field, and r²SCAN+rVV10 finite displacements for the vibrations, at 0 K", "program": "dft", "known_error": "In our tests against measurements, in r²SCAN, electronic permittivities of main-group and closed-shell compounds were typically 4% too high (65 crystals), and static ones under 20 were 4% off (85, mostly measured at room temperature)."}, "notes": ["In our tests on crystals that have gaps under 1.5 eV and no Pb or Bi, the electronic permittivity was up to 40% off.", "The indices and the reflectance, at normal incidence, hold well below the gap and above the vibrations, and the polarisability is by Clausius and Mossotti's relation. A single permittivity is a mean over directions, and the single index and the reflectance follow from the mean electronic permittivity. The principal indices are listed lowest first, and the birefringence is their spread.", "Tensors have x along a and y in the plane of a and b, and a Born tensor is that of the atom at its site's listed position, with a row for each direction of the field.", "The listed frequencies are harmonic, at Γ and transverse, with each degenerate set given once. Stability away from Γ wasn't calculated.", "The remaining notes are on the crystal's structure and ground state.", "The gap in r²SCAN+rVV10 is typically 20 to 30% too narrow, by our tests."], "structure": {"cell": {"a": 3.746, "c": 16.481}, "sites": [["Al", "4f", "1/3", "2/3", 0.1718], ["Se", "4f", "1/3", "2/3", 0.6023]], "relaxed_in": "r²SCAN+rVV10", "starting_structure": "a calculated one from the Alexandria database"}, "values": {"static_permittivity": 7.63, "electronic_permittivity": 5.9, "ionic_permittivity": 1.73, "refractive_index": 2.43, "principal_refractive_indices": [2.211, 2.53, 2.53], "birefringence": 0.319, "reflectance_below_the_gap": 0.174, "electronic_polarisability_Å3_per_formula_unit": 7.41, "static_permittivity_tensor": [[8.79, 0, 0], [0, 8.79, 0], [0, 0, 5.3]], "electronic_permittivity_tensor": [[6.4, 0, 0], [0, 6.4, 0], [0, 0, 4.89]], "born_charges_e": [{"site": "Al", "mean": 1.7, "tensor": [[2.09, 0, 0], [0, 2.09, 0], [0, 0, 0.93]]}, {"site": "Se", "mean": -1.7, "tensor": [[-2.09, 0, 0], [0, -2.09, 0], [0, 0, -0.93]]}], "infrared_active_frequencies_cm-1": [298, 321], "permittivity_that_each_adds": [1.59, 0.14], "other_optical_frequencies_cm-1": [20, 42, 63, 65, 129, 135, 298, 301, 301, 333, 461, 461], "highest_polar_longitudinal_frequency_cm-1": 349}, "ground_state": {"method": "r²SCAN+rVV10", "program": "dft", "energy_above_hull_meV_per_atom": 11, "magnetic_order": "none"}, "notes_on_the_results": {"notes": ["Of the 1.73 that the ions add to the mean permittivity, 1.59 comes from the vibration at 298 cm⁻¹ (kinetic energy 75% Al and 25% Se). The polar vibrations' mean frequency, weighted by what each adds and taken over inverse squares, is 300 cm⁻¹.", "The lowest optical vibration's kinetic energy is 74% Se and 26% Al, and the highest one's 94% Al.", "The structure's symmetry forbids piezoelectricity."]}, "run_times": {"this_property": ["r²SCAN+rVV10 finite-difference Γ-point phonons with their ground state (8 atoms, 98 k-points): 7 s on 16 vCPUs (AMD EPYC).", "r²SCAN DFPT permittivity and Born charges with their ground state (8 atoms, 98 k-points, further k-points of its own for the field's response): 42 s on 4 vCPUs (AMD EPYC).", "Together these used 4.7 vCPU-minutes."]}}